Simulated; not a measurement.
{"formula": "Y2AgAl", "space_group": "Pmma", "property": "electric field gradients and quadrupole couplings", "method": {"name": "r²SCAN", "program": "dft", "known_error": "In our tests on 74 crystals, 83 quadrupole couplings of various elements lay typically 10% from the measured ones, and within 25% four times in five, though small ones can be far off."}, "notes": ["The gradients are for atoms at rest. Vzz is the tensor's principal value of largest size. A coupling is the size of eQVzz/h, for the isotope's tabulated quadrupole moment Q (Stone, IAEA, INDC(NDS)-0833, 2021). A site's number counts its element's sites in the structure's order."], "caution": "Some of these results are doubtful; see the notes after them.", "structure": {"cell": {"a": 5.118, "b": 3.583, "c": 10.339}, "sites": [["Y", "2e", 0.25, 0, 0.1173], ["Y", "2e", 0.25, 0, 0.62], ["Ag", "2f", 0.25, 0.5, 0.3551], ["Al", "2f", 0.25, 0.5, 0.8649]], "relaxed_in": "r²SCAN", "starting_structure": "a calculated one from the Alexandria database"}, "values": {"sites": {"Y1": {"Vzz_1e21_V_per_m2": -0.26, "asymmetry": 0.46}, "Y2": {"Vzz_1e21_V_per_m2": 0.96, "asymmetry": 0.4}, "Ag": {"Vzz_1e21_V_per_m2": 1.43, "asymmetry": 0.67}, "Al": {"Vzz_1e21_V_per_m2": 0.46, "asymmetry": 0.24, "Vzz_axis": "along b", "isotope": "27Al", "quadrupole_coupling_size_MHz": 1.65, "highest_NQR_line_MHz": 0.489}}}, "ground_state": {"method": "r²SCAN", "program": "dft", "energy_above_hull_meV_per_atom": 11, "magnetic_order": "none"}, "notes_on_the_results": {"notes": ["By Löwdin's projections, Al's p orbital along the axis of Vzz holds 0.77 electrons, and the two across it 0.87 each on average. These counts move charge from anions to cations, so they compare only between sites with like neighbours, and to about 0.03 electron. In our tests an imbalance of under 0.2 electron followed the gradient poorly.", "At Y1, Y2 and Ag, a coarser mesh of k-points may change the gradient by up to a quarter, or by 0.04 × 10²¹ V/m² where it is small."]}, "run_times": {"this_property": ["r²SCAN single point with electric field gradients, 2 runs (8 atoms): 11 s (1,000 k-points) and 18 s (2,112 k-points) on 16 vCPUs (AMD EPYC).", "r²SCAN single point (8 atoms, 448 k-points): 21 s on 4 vCPUs (AMD EPYC).", "Together these used 9.1 vCPU-minutes."]}}